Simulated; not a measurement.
{"formula": "TaPdAu4", "space_group": "C2/m", "property": "Mössbauer parameters", "of": {"nucleus": "197Au"}, "method": {"name": "r²SCAN", "program": "dft", "known_error": "Those of linear gold(I) were 11 to 38% too small, and those of square-planar gold(III) up to 1.9 mm/s off, most of all where the measured one is near zero."}, "notes": ["Spin–orbit coupling is left out, which can move the gradients at and beside Ta and Au. In our tests it moved some heavy elements' by next to nothing, and Bi's in Bi₂Se₃ by over half.", "Where the asymmetry is near 1, the signs and Vzz's axis say little.", "The line was fitted to shifts from −1.47 to +2.45 mm/s, so one outside that range may be further off."], "structure": {"cell": {"a": 4.934, "b": 8.571, "c": 4.974, "beta": 106.11}, "sites": [["Ta", "2a", 0, 0, 0], ["Pd", "2d", 0, 0.5, 0.5], ["Au", "4g", 0, 0.3338, 0], ["Au", "4h", 0, 0.1613, 0.5]], "relaxed_in": "r²SCAN", "starting_structure": "a calculated one from the Alexandria database"}, "values": {"sites": {"Au1": {"isomer_shift_mm_per_s": null, "quadrupole_splitting_mm_per_s": 0.45, "Vzz_1e21_V_per_m2": 3.72, "asymmetry": 0.92, "Vzz_axis": "towards a neighbouring Au"}, "Au2": {"isomer_shift_mm_per_s": null, "quadrupole_splitting_mm_per_s": 1.03, "Vzz_1e21_V_per_m2": 9.69, "asymmetry": 0.08, "Vzz_axis": "at 90° to its shortest bond (to Au)"}}}, "ground_state": {"method": "r²SCAN", "program": "dft", "energy_above_hull_meV_per_atom": 78, "magnetic_order": "none"}, "notes_on_the_results": {"notes": ["The parameters are for atoms at rest. Velocities are for the γ ray of 77.3 keV. The splitting has the sign of eQVzz, for the ground level's tabulated quadrupole moment Q of +547 mb (Stone, IAEA, INDC(NDS)-0833, 2021). A site's number counts its element's sites in the structure's order.", "At Au1 the isomer shift comes out as +2.58 mm/s.", "At Au2 the isomer shift comes out as +1.09 mm/s.", "By Löwdin's projections in the DFT code, Au1's d orbitals hold 9.59 electrons, and dxy + dx²−y² − (dxz + dyz)/2 − dz² is −0.03, with z along the axis of Vzz; Au2's d orbitals hold 9.65 electrons, and dxy + dx²−y² − (dxz + dyz)/2 − dz² is +0.09, with z along the axis of Vzz. These counts move charge from anions to cations, so they compare only between sites with like neighbours, and to about 0.03 electron. A positive imbalance makes Vzz more positive, but uneven p orbitals, which aren't counted, often outweigh it.", "The isomer shift is against a source in Pt, from the density at the nucleus by a straight line that is fitted to the measured shifts of 12 sites. It misses those by nearly a fifth of their range, so the shift isn't given as a value."]}, "run_times": {"this_property": ["r²SCAN single point with electric field gradients (6 atoms, 4,624 k-points): 57 s on 16 vCPUs (Intel Xeon).", "r²SCAN single point with electric field gradients on a coarser k-mesh as a check (6 atoms, 13×13×13 k-mesh): 2.6 min on 4 vCPUs (Intel Xeon).", "r²SCAN single point (6 atoms, 840 k-points): 50 s on 4 vCPUs (Intel Xeon).", "Together these used 29 vCPU-minutes."]}}